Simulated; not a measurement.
{"formula": "TlLa2IO8", "space_group": "C2/m", "property": "Bader charges", "method": {"name": "r²SCAN, with Bader's analysis of the density", "program": "our DFT code", "known_error": "In our tests on over 100 crystals, our DFT code's and VASP's mean charges of an element differed by 0.01 e in the median, and by about 0.3 e at most, in perchlorates, where our DFT code's match a calculation with all the electrons."}, "notes": ["Sites are numbered by element in the order of the structure's list, and are given only where an element's atoms differ by 0.05 e or more.", "A Bader charge is not an oxidation state: in a salt it's usually smaller, and in an alloy it also counts how the atoms share the space.", "Our own script averages the atoms' charges, and gives any maximum of the density on a bond between two like atoms of a non-metal or metalloid to those atoms.", "The values leave out spin–orbit coupling.", "The remaining notes are on the crystal's structure and ground state.", "The gap in r²SCAN is typically 20 to 30% too narrow, by our tests."], "values": {"mean_charges_e": {"Tl": 1.54, "La": 2.24, "I": 3.65, "O": -1.21}, "charges_of_unlike_sites_e": {"O1": -1.24, "O2": -1.15, "O3": -1.22}, "mean_basin_volumes_Å3": {"Tl": 19.9, "La": 18.6, "I": 8.5, "O": 14.6}}, "structure": {"cell": {"a": 6.714, "b": 7.244, "c": 7.511, "beta": 92.47}, "sites": [["Tl", "2a", 0, 0, 0], ["La", "4i", 0.4526, 0, 0.7405], ["I", "2c", 0, 0, 0.5], ["O", "4i", 0.2726, 0, 0.4603], ["O", "4i", 0.2952, 0, 0.0212], ["O", "8j", 0.0457, 0.1757, 0.6847]], "relaxed_in": "r²SCAN", "starting_structure": "a calculated one from the Alexandria database"}, "ground_state": {"method": "r²SCAN", "program": "our DFT code", "energy_above_hull_meV_per_atom": 69, "magnetic_order": "none"}, "run_times": {"this_property": ["Our DFT code, r²SCAN single point with Bader charges (12 atoms, 216 k-points): 41 s on 4 vCPUs (Intel Xeon)."]}}